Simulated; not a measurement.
{"step": "CH3N* → CH3* + N*", "face": "Ni₂Al₃(10-11)", "about": "Part of a network of reactions for the thermal atomic layer deposition of Ni2Al3 on itself. The slab was cut from the crystal at rev-vdW-DF2's lattice (a = 4.023, c = 4.895 Å), and is 8.5 Å thick, with its lowest 56% of atoms held and Al outermost. In rev-vdW-DF2 it had the lowest surface energy of 27 endings of 9 low-index faces that aren't polar, each in its smallest cell, at chemical potentials midway between those of the film's equilibria with its two neighbouring solids. In rev-vdW-DF2's tests of this slab with Cl, CO and an adatom, a finer k-mesh than the energies' moved an energy of adsorption by up to 0.01 eV (0.9%), a wider cell (where the site was the same) by 0.01 eV (0.9%), and more held layers by 0.04 eV (2.9%), where the percentages are of those energies' mean size.", "method": "Plane-wave PAW DFT in our DFT code. rev-vdW-DF2 made the structures and vibrations, from starts that learned potentials proposed, and r²SCAN+rVV10, optB88-vdW and RPBE are single points on those structures. optB88-vdW is close kin to rev-vdW-DF2, so their agreement shows little, and RPBE has no dispersion, so it binds large fragments too weakly. A star marks what is adsorbed. Each fragment is alone in its cell on a clean face, where a film that grows is crowded and rough. Energies are electronic, with no zero-point energy unless they say so. The slab is Al60Ni30, with its lowest 50 atoms held, in a cell of 1.21 nm² by 25 Å, with a dipole correction. Its k-mesh is 2×2 shifted for structures and 3×3 for energies, which are extrapolated from a Gaussian smearing of 0.2 eV. Each energy had a search for lower electronic states. rev-vdW-DF2's also tested for a magnet, and the other methods have spin only where it found one. Wavenumbers are with the slab held still, so by the reduced mass the stretch of a bond to one of its atoms is too low, by up to about half where that atom is much the lighter. Reactants and products are each at their lowest found, and apart, from runs that aren't among those timed here. Atoms count as bonded within 1.22 times the sum of their covalent radii plus 0.1 Å, and hollows of different stacking aren't told apart.", "search": "The learned potential PET-MAD began 18 scans and 40 guesses with the bonds half made, and refined the lowest, which it also tried at 24 other places. Another learned potential climbed from 32 copies of the lowest tops. DFT tried 4 of the lowest paths, and a lower one may exist. Moves between sites and conformers are taken to be faster than the step. One calculator jumped between all these structures, which is the likely cause of any warning on its trajectory's energy.", "known_errors": ["Against 15 barriers of small molecules on Ru, Rh, Ir and NiAl, derived from measurements (three are those of functionals that match molecular beams, one of them RPBE), the mean absolute error was 0.41 eV (46% of the mean size) in rev-vdW-DF2, 0.50 (55%) in r²SCAN+rVV10, 0.35 (39%) in optB88-vdW and 0.16 (18%) in RPBE. On average rev-vdW-DF2 put the 7 from the gas 0.56 eV (77%) too low, the 5 splittings on the surface 0.29 eV (31%) too low and the 3 recombinations 0.28 eV (22%) too high. In rev-vdW-DF2, 29 differences between them of over 0.2 eV (0.87 on average) were 58% off, and 86% had the right sign. So rev-vdW-DF2 missed our pass mark (0.2 eV and 25%, with differences under 50% off and 85% right in sign). RPBE met it. Trends between faces are barely tested. No measured case had a halogen, a precursor or a large ligand, or was on Mo or a silicide.", "A random 162 steps were searched again on PET-MAD alone, about three times as hard and from another seed. In rev-vdW-DF2 its top was over 0.1 eV lower (about 14% of a typical barrier) in 24, and that much higher in 11. Only 10 of the lower ones were converged saddles that lead to the products, and those were at most 0.5 eV lower.", "As a test of the program alone, VASP made r²SCAN+rVV10 single points on the same structures for 1099 steps of smaller fragments without spin. Its barriers differed from our DFT code's by a mean 0.004 eV (0.6% of their mean size), and by at most 0.03."], "outcome": "The top is a saddle that was converged on DFT's forces, with a negative curvature along its mode. DFT relaxations from its two sides gave the structures before and after it. Those could stop at 0.05 eV/Å, so either may be a shelf and no true minimum.", "top_above_the_reactants_eV": {"rev-vdW-DF2": 1.49, "r²SCAN+rVV10": 1.53, "optB88-vdW": 1.48, "RPBE": 1.52, "range": "0.05 eV, 3% of their mean size (0.05 eV without RPBE)"}, "reaction_energy_eV": {"rev-vdW-DF2": -1.14, "r²SCAN+rVV10": -1.36, "optB88-vdW": -1.22, "RPBE": -1.16, "range": "0.22 eV, 18% of their mean size (0.22 eV without RPBE)", "signs": "agree"}, "rates": {"about": "By transition-state theory, at kT/h over the highest in free energy of the top and the two sides, with no tunnelling, diffusion or count of equivalent paths. Where two fragments meet, a constant is per site, and is to be multiplied by both coverages. The adsorbate's atoms vibrate harmonically on a rigid slab, with imaginary modes and those under 50 cm⁻¹ raised to that, which understates the entropy of what is loosely bound.", "°C": [200, 300, 400], "forward": {"rev-vdW-DF2_zero_point_change_to_the_top_eV": -0.14, "rev-vdW-DF2_prefactor_over_the_top_at_300_°C_per_s": "5.9e+13", "log10_rate_constant_per_s": {"rev-vdW-DF2": [-0.8, 1.9, 3.8], "r²SCAN+rVV10": [-1.1, 1.6, 3.5], "optB88-vdW": [-0.6, 2.1, 3.9], "RPBE": [-1.0, 1.7, 3.6], "range": [0.5, 0.5, 0.4], "range_without_RPBE": [0.5, 0.5, 0.4]}}, "backward": {"rev-vdW-DF2_zero_point_change_to_the_top_eV": -0.04, "rev-vdW-DF2_prefactor_over_the_top_at_300_°C_per_s": "1.4e+13", "log10_rate_constant_per_s": {"rev-vdW-DF2": [-14.5, -9.6, -6.2], "r²SCAN+rVV10": [-17.3, -11.9, -8.1], "optB88-vdW": [-15.2, -10.2, -6.7], "RPBE": [-15.1, -10.1, -6.6], "range": [2.8, 2.3, 1.9], "range_without_RPBE": [2.8, 2.3, 1.9]}}}, "in_rev-vdW-DF2": {"apart": {"CH3N*": "N to 3 Al", "CH3*": "C to 1 Al", "N*": "N to 4 Al"}, "along_the_path": {"before": {"eV_against_the_top_on_the_structures_mesh": -1.44, "parting_C1–N5_Å": 1.5, "bonded": "N to 4 Al"}, "top": {"eV_against_the_top_on_the_structures_mesh": 0.0, "parting_C1–N5_Å": 2.07, "bonded": "C to 1 Al; N to 4 Al"}, "after": {"eV_against_the_top_on_the_structures_mesh": -2.5, "parting_C1–N5_Å": 3.12, "bonded": "C to 1 Al; N to 4 Al"}}, "at_the_top": {"bonds_to_the_slab_Å": {"C1–Al(s)": [2.45], "N5–Al(s)": [1.96, 2.01, 2.03, 2.03]}, "own_bonds_Å": {"C1–H2": 1.11, "C1–H3": 1.09, "C1–H4": 1.09}, "bader_charge_e": -2.19, "bader_charges_e": {"C1": -0.18, "H2": 0.0, "H3": 0.04, "H4": 0.04, "N5": -2.09}, "work_function_eV": {"clean": 3.87, "with_it": 3.67}, "largest_move_of_a_slab_atom_Å": 0.13, "wavenumbers_cm-1": "631i 11 109 154 246 375 462 588 710 1033 1343 1378 2889 3065 3142", "structure_Å": "C1 0.00 0.00 2.36; H2 0.52 0.98 2.33; H3 -0.99 0.09 2.81; H4 0.63 -0.79 2.78; N5 -0.61 -1.01 0.66; Al(s) 0.34 0.59 0.01; Al(s) -2.25 -0.05 -0.07; Al(s) 1.01 -2.00 -0.07; Al(s) -1.58 -2.63 -0.01"}}, "run_times": ["a search for a fragment's poses with the learned potential PET-MAD (95 atoms): 192 s on 16 vCPUs (AMD EPYC).", "a search for a step's saddles with the learned potential PET-MAD (95 atoms): 1,332 s on 16 vCPUs (Intel Xeon).", "rev-vdW-DF2 search for a saddle and its ends in our DFT code, with the learned potential PET-MAD choosing the steps, 2 runs (95 atoms): 637 to 904 s each on 16 vCPUs (Intel Xeon).", "rev-vdW-DF2 relaxation of a slab in our DFT code (90 atoms): 31 s on 16 vCPUs (AMD EPYC).", "rev-vdW-DF2 single point on a slab in our DFT code, with a search for lower electronic states, 3 runs (90 to 95 atoms): 43 to 650 s each on 16 vCPUs (AMD EPYC, Intel Xeon).", "r²SCAN+rVV10 single point on a slab in our DFT code, with a search for lower electronic states, 2 runs (90 to 95 atoms): 120 to 135 s each on 16 vCPUs (AMD EPYC).", "optB88-vdW single point on a slab in our DFT code, with a search for lower electronic states, 2 runs (90 to 95 atoms): 32 to 61 s each on 16 vCPUs (AMD EPYC, Intel Xeon).", "RPBE single point on a slab in our DFT code, with a search for lower electronic states, 2 runs (90 to 95 atoms): 42 to 51 s each on 16 vCPUs (AMD EPYC).", "searches for saddles and their ends with a learned potential, and not DFT (95 atoms): 13 s on one shared H100.", "rev-vdW-DF2 force constants of an adsorbate by finite differences in our DFT code (95 atoms): 569 s on 16 vCPUs (AMD EPYC)."]}